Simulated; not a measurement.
{"formula": "Ag2TeS3", "space_group": "Cc", "property": "point defect", "of": {"defect": "Sr on Ag's site", "site": ["Ag", "4a", 0.004, 0.2808, 0.455]}, "method": {"name": "r²SCAN supercell at one k-point, searched from several starting structures in PBEsol, corrected for its size, and set against HSE06's band edges", "program": "VASP 6.6.1, with our DFT code for the band edges and the permittivity, and pydefect 0.10.1 for the correction"}, "notes": ["Charges from +1 to −1 were calculated, in a supercell of 48 atoms whose images lie 11.4 Å apart. There, at one mean-value k-point, away from Γ, VASP relaxed twelve defect structures with PBEsol, and then, with r²SCAN, the best at each charge that the defect held. A relaxation stops, often at its first step in the second functional, once it is predicted to gain under 4 meV more in the first or 8 meV in the second, and that gain is counted. One that runs out of steps may have up to 50 meV left. The size correction (after Kumagai and Oba) uses a static permittivity of 10.0 to 14.6 by axis. Of two sites it is on the one that is lowest at a charge of +1, by 0.25 eV in PBEsol. Its other charges were started only there, and on another site its levels may differ.", "This Sr has its usual valence at a charge of +1, so at −1 the last electrons may be trapped on the host's atoms beside it. Only the nearest neighbours are listed, so longer bonds may be left out.", "The remaining notes are on the crystal's structure and ground state.", "r²SCAN puts Cu's and Ag's filled d levels too high, so such a compound's gap is typically 0.6 to 1.1 eV too narrow, and can close."], "values": {"host_band_gap_eV": 2.27, "stable_charges": [1, -1], "transition_levels": [{"charges": "+1/-1", "above_valence_band_eV": 1.5, "below_conduction_band_eV": 0.77}], "formation_energy_with_fermi_level_at_valence_band_top_eV": {"+1": -0.32, "0": 1.29, "-1": 2.67}, "formation_energy_with_fermi_level_in_mid_gap_eV": 0.81, "growth_for_these_energies": {"favours_the_defect": "most", "chemical_potentials_from_elements_at_0_K_eV": {"Sr": -4.88, "Ag": -0.19}, "in_equilibrium_with": ["elemental Te", "solid SrS from the Materials Project", "solid SrTeS₃ (structure by analogy)"]}, "capture_of_a_carrier": {"charge_before": -1, "captures": "hole", "zero_phonon_line_eV": 1.39, "relaxation_energy_eV": 0.32, "mean_phonon_energy_meV": 19, "huang_rhys_factor": 16.2, "classical_barrier_to_nonradiative_capture_eV": 0.91, "emission_peak_if_radiative_eV": 1.07, "emission_width_at_300_K_eV": 0.31}}, "structure": {"cell": {"a": 6.832, "b": 11.562, "c": 7.987, "beta": 115.79}, "sites": [["Ag", "4a", 0, 0.0499, 0], ["Ag", "4a", 0.004, 0.2808, 0.455], ["Te", "4a", 0.0149, 0.3954, 0.9857], ["S", "4a", 0.2308, 0.2287, 0.1007], ["S", "4a", 0.2598, 0.4601, 0.6801], ["S", "4a", 0.281, 0.128, 0.6375]], "relaxed_in": "r²SCAN", "starting_structure": "a measured one from the Crystallography Open Database"}, "ground_state": {"method": "r²SCAN", "program": "our DFT code", "energy_above_hull_meV_per_atom": 0, "magnetic_order": "none"}, "notes_on_the_results": {"notes": ["Aligned by the mean electrostatic potential, HSE06's valence-band top lies 0.47 eV below r²SCAN's, and its conduction-band bottom 0.23 eV above r²SCAN's, whose gap is 1.57 eV with the supercell's settings. These values leave out spin–orbit coupling, which narrows the ground state's gap by 0.04 eV. Unless it is said below, a deep level stays put while those edges move, so its depth changes by that edge's shift.", "The level (+1/−1) takes more than one electron at once (negative U), and there the charge 0 lies 0.11 eV higher.", "At a charge of +1, it has 6 S at 2.89 to 3.19 Å, where Ag had 4 S at 2.54 to 2.80 Å, and lies 0.4 Å off the site. At a charge of −1, it has 6 S at 2.86 to 3.15 Å, where Ag had 4 S at 2.54 to 2.80 Å, and lies 0.5 Å off the site.", "At a charge of −1 the defect can capture a hole from the valence-band top, which frees 1.39 eV. The atoms then move, by 6.5 amu^½ Å in mass-weighted distance, and give 0.32 eV to phonons, so the emission peaks at 1.07 eV. Of that relaxation, 0.06 eV is the correction for the cell's size, mostly for the ions' polarisation beyond it. The motion and its forces are only those within the cell. By the forces that set off that motion, the phonons' mean energy is 19 meV, and so the Huang–Rhys factor is 16. That makes the band 0.18 eV wide at half its height in the cold, and 0.31 eV at 300 K. The two states' parabolas cross 0.91 eV up, which is the classical barrier to capture without light. Any error in HSE06's gap passes into these energies. This capture is at the level (0/−1), 1.39 eV above the valence-band top and 0.89 eV below the conduction-band bottom. That isn't among the levels above, since the state at a charge of 0 misses being stable by 0.11 eV where it comes nearest. In that state, with one unpaired electron and 70% of the atoms' spin on two Te and one S, it has 6 S at 2.90 to 3.15 Å, where Ag had 4 S at 2.54 to 2.80 Å, and lies 0.5 Å off the site. Stiff modes rule the phonons' mean energy, so the Huang–Rhys factor is a lower bound. In our tests in GaN, this method's emission peaks were 0.15 to 0.9 eV too low.", "With the Fermi level less than 0.32 eV above the valence-band top its energy is below zero, so it would form until it had pushed the Fermi level back."], "on_the_method": {"known_error": "Twenty donors' levels were 0.15 eV from measured ones on average, but the seven deeper than 0.1 eV were 0.4 off and the worst 1.4; formation energies were 0.5 eV off for Schottky and Frenkel pairs, nearly all in halides, and a like calculation of neutral oxygen vacancies was 0.8 eV off."}}, "run_times": {"this_property": ["Our DFT code, r²SCAN single point (12 atoms, 36 k-points): 12 s on 4 vCPUs (Intel Xeon).", "Our DFT code, HSE06 single point with band energies (12 atoms, 36 k-points, bands at 3 k-points): 1.9 min on 16 vCPUs (Intel Xeon).", "Our DFT code, r²SCAN single point with band energies (12 atoms, 84 k-points, bands at 4 k-points): 25 s on 4 vCPUs (Intel Xeon).", "Our DFT code, r²SCAN DFPT Γ-point phonons, permittivity and Born charges with their ground state (12 atoms, 63 k-points, further k-points of its own for the field's response): 84 s on 16 vCPUs (AMD EPYC).", "pydefect, finite-size charge corrections, 12 runs: 2 to 3 s each on 4 vCPUs, summing to 32 s.", "Its runs, timed or not, include those on the perfect crystal, and any on an element, but not those behind its hull of competing phases."]}}